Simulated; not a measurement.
{"formula": "C6H8Cl8N4Pt", "space_group": "Pnnm", "property": "orbital make-up of the electronic states", "method": {"name": "r²SCAN+rVV10, with Löwdin's projections of the states", "program": "our DFT code", "known_error": "In our tests on 61 crystals, our DFT code and VASP agreed within 0.05 eV on a centre and 1 point on a share nine times in ten, but another choice of orbitals often changes a share by 10 to 60% of itself, and typically moves a centre by 0.1 eV, or by 0.3 for an early metal's d and 0.7 for a metal's p."}, "notes": ["Our DFT code projects the states on free atoms' orbitals, made orthogonal by Löwdin's method, and our own script averages over energy, so counts and shares are approximate.", "A shell's centre is the mean energy of the middle 80% of its filled states, over all its element's atoms, and its marks are the means around their 10% and 90% points. Its count includes its share of the bonds, so a formally empty shell has one too.", "Energies are from the valence-band top, and states are counted down to −12 eV. A shell may have gaps between its marks, so its centre is a mean and needn't be a level. Weight in a distant band can pull a mark far out, and the centre too.", "The shares of the highest filled and the lowest empty state are means over any states that are degenerate with them. Those within 0.3 eV can differ, since a flatter band nearby can outweigh that state.", "The rest of the states lies in shells that aren't named, such as most elements' outer s, or in no orbital, as between the atoms. Most metals' empty p shells aren't projected on, so their neighbours' counts and shares take in part of that weight.", "These states are calculated without spin–orbit coupling, which would split Pt 5d.", "The remaining notes are on the crystal's structure and ground state.", "In a crystal of molecules, the gap in r²SCAN+rVV10 was typically 35 to 45% narrower than by G₀W₀ in our tests.", "With spin–orbit coupling a gap in r²SCAN+rVV10 is usually too narrow, so it needn't be nearer the real one than the gap without."], "caution": "Some of these results are doubtful; see the notes after them.", "structure": {"cell": {"a": 7.508, "b": 15.422, "c": 6.804}, "sites": [["Pt", "2a", 0, 0, 0], ["C", "4g", 0.2441, 0.3167, 0], ["C", "4g", 0.4419, 0.2107, 0], ["C", "4g", 0.4688, 0.7126, 0], ["N", "4g", 0.2633, 0.2308, 0], ["N", "4g", 0.4053, 0.3522, 0], ["H", "4g", 0.1581, 0.1884, 0], ["H", "4g", 0.3289, 0.6981, 0], ["H", "4g", 0.4296, 0.417, 0], ["H", "4g", 0.4878, 0.1446, 0], ["Cl", "4g", 0.0499, 0.3697, 0], ["Cl", "4g", 0.115, 0.8592, 0], ["Cl", "8h", 0.2064, 0.0371, 0.2414]], "relaxed_in": "r²SCAN+rVV10", "starting_structure": "a measured one from the Crystallography Open Database"}, "values": {"filled_shells": {"Pt 5d": {"electrons_per_atom": 8.0, "centre_eV": -3.26, "lower_mark_eV": -4.8, "upper_mark_eV": -0.2}, "C 2p": {"electrons_per_atom": 2.5, "centre_eV": -5.13, "lower_mark_eV": -9.7, "upper_mark_eV": -0.2}, "N 2p": {"electrons_per_atom": 3.6, "centre_eV": -6.56, "lower_mark_eV": -11.2, "upper_mark_eV": -2.3}, "H 1s": {"electrons_per_atom": 0.6, "centre_eV": -7.26, "lower_mark_eV": -11.2, "upper_mark_eV": -5.2}, "Cl 3p": {"electrons_per_atom": 5.3, "centre_eV": -2.0, "lower_mark_eV": -5.0, "upper_mark_eV": -0.3}}, "shares_within_0.3_eV_of_the_valence_band_top_percent": {"Cl 3p": 52, "C 2p": 27, "Pt 5d": 17, "N 2p": 3, "the rest": 1}, "shares_within_0.3_eV_of_the_conduction_band_bottom_percent": {"Cl 3p": 54, "Pt 5d": 39, "C 2p": 1, "the rest": 6}, "shares_of_the_highest_filled_state_percent": {"Cl 3p": 63, "Pt 5d": 32, "C 2p": 3, "N 2p": 1, "the rest": 1}, "shares_of_the_lowest_empty_state_percent": {"Cl 3p": 52, "Pt 5d": 39, "C 2p": 1, "the rest": 8}}, "ground_state": {"method": "r²SCAN+rVV10", "program": "our DFT code", "energy_above_hull_meV_per_atom": 136, "magnetic_order": "none"}, "notes_on_the_results": {"notes": ["What a shell has below the lowest energy that is counted, as in the 2s bands of N, O and F, is left out, so its count can be short. That limit may run through a band here, so the marks and centres of N 2p and H 1s may depend on it."]}, "run_times": {"this_property": ["Our DFT code, r²SCAN+rVV10 single point with density of states (54 atoms, 48 k-points, 256-point k-mesh for the density of states): 2.9 min on 16 vCPUs (Intel Xeon)."]}}